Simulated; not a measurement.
{"formula": "Mg2HfNbN4", "space_group": "P2/m", "property": "relaxed structure and formation energy", "method": {"name": "r²SCAN", "program": "dft", "known_error": "On compounds other than oxides and halides in our tests, it missed measured formation enthalpies by 0.06 eV per atom and volumes by 1.6% on average. Its competing phases and elements may have used any of our builds. Put on one zero, their energies agreed within 0.13 meV per atom in nine of ten, but about one magnetic run in fifty ended in another state."}, "notes": ["A learned potential took the relaxation's first steps, and DFT finished it. No distortion of lower symmetry was looked for, except any that an order of spins or orbitals brings, so the crystal may be unstable against one.", "The values with spin–orbit coupling rest on a further run, with no atom moved. All the others leave it out.", "The hull is built from a list of measured and predicted phases of these elements, in the same method. Most of those were relaxed by a learned potential and then loosely by DFT, which in a few left the potential's cell as it was.", "In our tests the cohesive energies of 22 transition metals missed by 0.4 eV per atom on average, and a compound carries its elements' errors in proportion.", "The states at the Fermi level are averaged over about 0.1 eV.", "A label such as Mg1 counts that element's sites, in the structure's order.", "The formation energy is relative to hcp Mg, hcp Hf, bcc Nb and N₂ molecules.", "Our list of phases has no other structure of this formula, so none was compared."], "structure": {"cell": {"a": 5.415, "b": 3.111, "c": 5.428, "beta": 109.21}, "sites": [["Mg", "1a", 0, 0, 0], ["Mg", "1e", 0.5, 0.5, 0], ["Hf", "1f", 0, 0.5, 0.5], ["Nb", "1g", 0.5, 0, 0.5], ["N", "2m", 0.2521, 0, 0.7395], ["N", "2n", 0.2545, 0.5, 0.2578]], "relaxed_in": "r²SCAN", "before_relaxation": {"source": "a calculated one from the Alexandria database", "space_group": "P2/m", "cell": {"a": 5.443, "b": 3.132, "c": 5.466, "beta": 109.24}, "sites": [["Mg", "1a", 0, 0, 0], ["Mg", "1e", 0.5, 0.5, 0], ["Hf", "1f", 0, 0.5, 0.5], ["Nb", "1g", 0.5, 0, 0.5], ["N", "2m", 0.2499, 0, 0.7398], ["N", "2n", 0.2538, 0.5, 0.2572]]}}, "values": {"formation_energy_eV_per_atom": -1.423, "energy_above_hull_meV_per_atom": 72, "cohesive_energy_eV_per_atom": 5.84, "band_gap_eV": 0.0, "states_at_fermi_level_per_eV_per_atom": 0.22, "unenhanced_sommerfeld_coefficient_mJ_per_K2_per_mol_of_atoms": 0.51, "density_g_per_cm3": 7.23, "volume_Å3_per_atom": 10.79, "magnetic_order": "none", "formation_energy_with_spin_orbit_eV_per_atom": -1.423, "band_gap_with_spin_orbit_eV": 0.0, "states_at_fermi_level_with_spin_orbit_per_eV_per_atom": 0.22, "dimensions_of_bonding": 3, "is_polar": false, "nearest_neighbours_Å": {"Nb–N": 2.15, "Hf–N": 2.19, "Mg–N": 2.22}, "neighbours": {"Mg1": "6 N (4 at 2.24 and 2 at 2.27 Å) [MgN₆ octahedron]", "Mg2": "6 N (2 at 2.22 and 4 at 2.23 Å) [MgN₆ octahedron]", "Hf": "6 N (4 at 2.19 and 2 at 2.20 Å), 2 Hf at 3.11 Å, 4 Nb at 3.12 Å and 6 Mg (4 at 3.13 and 2 at 3.14 Å) [HfN₆ octahedron]", "Nb": "6 N (2 at 2.15 and 4 at 2.18 Å), 2 Nb at 3.11 Å, 4 Hf at 3.12 Å and 6 Mg (4 at 3.13 and 2 at 3.14 Å) [NbN₆ octahedron]", "N1": "1 Nb at 2.15 Å, 2 Hf at 2.19 Å and 3 Mg (2 at 2.23 and 1 at 2.27 Å)", "N2": "2 Nb at 2.18 Å, 1 Hf at 2.20 Å and 3 Mg (1 at 2.22 and 2 at 2.24 Å)"}, "shortest_distances_of_other_pairs_Å": {"Mg–Mg": 3.11}, "lowest_mixture_of_other_formulas": [{"formula": "MgHfN2", "space_group": "I4_1/amd", "share_of_atoms": 0.5, "formation_energy_eV_per_atom": -1.68, "structure_is_by_analogy": true}, {"formula": "MgNb2N3", "space_group": "P6_3/mcm", "share_of_atoms": 0.25, "formation_energy_eV_per_atom": -1.381, "structure_is_from": "our own calculations"}, {"formula": "Mg2NbN3", "space_group": "C2/c", "share_of_atoms": 0.25, "formation_energy_eV_per_atom": -1.241, "structure_is_from": "the Materials Project"}], "energy_above_that_mixture_meV_per_atom": 72}, "notes_on_the_results": {"notes": ["Through its 6 N, Mg1 shares edges with 6 Mg, 4 Hf and 2 Nb, and corners with 6 Nb. Through its 6 N, Mg2 shares edges with 6 Mg, 2 Hf and 4 Nb, and corners with 6 Hf. Through its 6 N, Hf shares edges with 6 Mg, 2 Hf and 4 Nb, and corners with 6 Mg. Through its 6 N, Nb shares edges with 6 Mg, 4 Hf and 2 Nb, and corners with 6 Mg.", "No lower state came from starting with parallel or opposed spins."]}, "run_times": {"relaxation_and_ground_state": ["The learned potential PET-MAD, first guess at the structure, which DFT may not use (8 atoms): 14 s on 4 vCPUs (AMD EPYC).", "r²SCAN single point, 7 runs (8 atoms): from 6 s (384 k-points, light settings) to 22 s (384 k-points, spin-polarised, light settings) on 4 vCPUs, summing to 95 s.", "r²SCAN single point, 6 runs: from 6 s (8 atoms, 1,008 k-points) to 10 s (16 atoms, 192 k-points, spin-polarised, light settings) on 16 vCPUs, summing to 46 s.", "r²SCAN relaxation, 2 runs (8 atoms): 8 s (420 k-points, 6 steps) and 13 s (1,008 k-points, 4 steps) on 16 vCPUs.", "r²SCAN single point with band energies (8 atoms, 540 k-points, bands at 690 k-points): 8 s on 16 vCPUs (AMD EPYC).", "r²SCAN single point with density of states (8 atoms, 250 k-points, 2,000-point k-mesh for the density of states): 6 s on 16 vCPUs (AMD EPYC).", "r²SCAN+SOC single point with density of states (8 atoms, 250 k-points, 2,000-point k-mesh for the density of states): 18 s on 16 vCPUs (AMD EPYC).", "Together these used 34 vCPU-minutes."]}}